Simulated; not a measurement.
{"formula": "Ga2Si2O7", "space_group": "P2_1/c", "property": "point defect", "of": {"defect": "Mg on Ga's site"}, "method": {"name": "r²SCAN supercell at one k-point, searched from several starting structures in PBEsol, relaxed in VASP, given its energies by single points in our DFT code, corrected for its size, and set against HSE06's band edges", "program": "VASP 6.6.1 for the supercells' structures, with our DFT code for their energies, our DFT code for the band edges and the permittivity, and pydefect 0.10.1 for the correction", "known_error": "Twenty-four acceptors' levels were 0.26 eV from measured ones on average, and mostly too deep; formation energies were 0.5 eV off for Schottky and Frenkel pairs, nearly all in halides, and a like calculation of neutral oxygen vacancies was 0.8 eV off. All those tests but the oxygen vacancies' had VASP's energies for the supercells, and not our DFT code's. The cells weren't relaxed again in our DFT code, which would usually change the energies only slightly. A capture's relaxation and emission peak are more sensitive to that."}, "notes": ["Charges from +1 to −1 were calculated, in a supercell of 88 atoms whose images lie 9.9 Å apart. There, at one mean-value k-point, away from Γ, VASP relaxed ten defect structures with PBEsol, and then, with r²SCAN, the best at each charge that the defect held. A relaxation stops, often at its first step in the second functional, once it is predicted to gain under 4 meV more in the first or 8 meV in the second, and that gain is counted. One that runs out of steps may have up to 50 meV left. The size correction (after Kumagai and Oba) uses a static permittivity of 6.6 to 10.4 by axis.", "The remaining notes are on the crystal's structure and ground state.", "The gap in r²SCAN is typically 20 to 30% too narrow, by our tests."], "caution": "Some of these results are doubtful; see the notes after them.", "values": {"host_band_gap_eV": 5.83, "stable_charges": [1, 0, -1], "transition_levels": [{"charges": "+1/0", "above_valence_band_eV": null, "below_conduction_band_eV": null}, {"charges": "0/-1", "above_valence_band_eV": 1.55, "below_conduction_band_eV": 4.28}], "formation_energy_with_fermi_level_at_valence_band_top_eV": {"+1": null, "0": 1.85, "-1": 3.4}, "formation_energy_with_fermi_level_in_mid_gap_eV": 0.48, "growth_for_these_energies": {"favours_the_defect": "most", "chemical_potentials_from_elements_at_0_K_eV": {"Mg": -5.21, "Ga": -3.57}, "in_equilibrium_with": ["the phases into which the crystal would decompose, in its place", "O₂ gas at 1000 K and 1 bar", "solid Ga₂O₃ from the Materials Project", "solid MgGa₂O₄ from OQMD"]}, "unpaired_electrons": {"+1": null, "0": 1, "-1": 0}, "capture_of_a_carrier": {"charge_before": 0, "captures": "electron", "zero_phonon_line_eV": 4.28, "relaxation_energy_eV": 1.56, "mean_phonon_energy_meV": 73, "huang_rhys_factor": 21.4, "classical_barrier_to_nonradiative_capture_eV": 1.18, "emission_peak_if_radiative_eV": 2.72, "emission_width_at_300_K_eV": 0.84}}, "structure": {"cell": {"a": 4.74, "b": 9.414, "c": 5.525, "beta": 102.31}, "sites": [["Ga", "4e", 0.3486, 0.1823, 0.6462], ["Si", "4e", 0.152, 0.6014, 0.3321], ["O", "2a", 0, 0, 0], ["O", "4e", 0.1029, 0.2091, 0.3102], ["O", "4e", 0.2991, 0.5085, 0.1506], ["O", "4e", 0.4044, 0.7018, 0.502]], "relaxed_in": "r²SCAN", "starting_structure": "a calculated one from the Alexandria database"}, "ground_state": {"method": "r²SCAN", "program": "our DFT code", "energy_above_hull_meV_per_atom": 32, "magnetic_order": "none"}, "notes_on_the_results": {"notes": ["Aligned by the mean electrostatic potential, HSE06's valence-band top lies 0.87 eV below r²SCAN's, and its conduction-band bottom 0.35 eV above r²SCAN's, whose gap is 4.61 eV with the supercell's settings. Unless it is said below, a deep level stays put while those edges move, so its depth changes by that edge's shift.", "The formation energies and levels are from single points in our DFT code with r²SCAN, at the same k-point, on the structures that VASP relaxed: the perfect cell's and the defect's at charges of +1, 0 and −1. The elements' energies are our DFT code's too, as the chemical potentials are. The structures, the spins, the orbitals that decide which states count and the relaxation that follows a capture are VASP's. So are r²SCAN's own gap and band edges above, and the energy by which the perfect crystal traps a carrier, which therefore compares only roughly with the energies here.", "At a charge of −1, it has 5 O at 1.92 to 2.09 Å, where Ga had 5 O at 1.81 to 2.05 Å. At a charge of 0, with one unpaired electron and 87% of the atoms' spin on two O, it has 5 O at 1.99 to 2.07 Å, where Ga had 5 O at 1.81 to 2.05 Å. At a charge of +1, it has 5 O at 1.95 to 2.12 Å, where Ga had 5 O at 1.81 to 2.05 Å, and lies 0.3 Å off the site, and one O atom has moved 1.1 Å off its site, and two O have formed a bond of 1.50 Å.", "These energies put the crystal 32 meV per atom above its competing phases of other formulas, so it is taken as level with them, which narrows the chemical potentials' range or fixes them.", "At a charge of 0 the defect can capture an electron from the conduction-band bottom, which frees 4.28 eV. The atoms then move, by 3.5 amu^½ Å in mass-weighted distance, and give 1.56 eV to phonons, so the emission peaks at 2.72 eV. Of that relaxation, 0.40 eV is the correction for the cell's size, mostly for the ions' polarisation beyond it. The motion and its forces are only those within the cell. By the forces that set off that motion, the phonons' mean energy is 73 meV, and so the Huang–Rhys factor is 21. That makes the band 0.80 eV wide at half its height in the cold, and 0.84 eV at 300 K. The two states' parabolas cross 1.2 eV up, which is the classical barrier to capture without light. Any error in HSE06's gap passes into these energies. Stiff modes rule the phonons' mean energy, so the Huang–Rhys factor is a lower bound. In our tests in GaN, this method's emission peaks were 0.15 to 0.9 eV too low.", "O₂ is taken as no richer than at 1000 K and 1 bar, and all else is at 0 K. With the Fermi level less than 2.43 eV below the conduction-band bottom its energy is below zero, so it would form until it had pushed the Fermi level back.", "The level (+1/0) lies inside r²SCAN's own valence band, and would leave the gap if it moved with that edge to HSE06's. The level (+1/0) lies so near the valence-band top that the charge +1 may not be stable. By this method, the last hole at a charge of +1 is bound hardly more deeply, if at all, than one that traps itself in the perfect crystal, which gains 1.10 eV with its self-interaction avoided. So it may belong or pass to the host, and that charge may not be stable. This Mg has no valence electron left to give once the defect's charge is −1, so at +1 the further holes are on the host's atoms. Only the nearest neighbours are listed, so longer bonds may be left out. HSE06 often makes so wide a gap too narrow, by a few tenths of an eV or, in the widest, by over 2 eV, so levels may lie further from one edge or both than is given, and one just inside the true gap may be missed. The edges' error also passes into the formation energies of charged states, and of those with a shallow or localised carrier.", "With two or more holes, this defect may have a lower structure than the search found, since two O atoms can then bond, and not every pair was tried. So the values that this is likeliest to change aren't given, and the others are for the structures that were found.", "The remaining notes are on the crystal's structure and ground state.", "Learned potentials relaxed some other structures of this formula and put them higher, and DFT didn't calculate them, so one may still be lower."]}, "run_times": {"this_property": ["Our DFT code, r²SCAN single point (22 atoms, 40 k-points): 8 s on 4 vCPUs (Intel Xeon 6975P-C).", "Our DFT code, HSE06 single point with band energies (22 atoms, 24 k-points, bands at 3 k-points): 76 s on 16 vCPUs (AMD EPYC).", "Our DFT code, r²SCAN single point with band energies (22 atoms, 90 k-points, bands at 4 k-points): 5 s on 16 vCPUs (AMD EPYC).", "Our DFT code, r²SCAN DFPT Γ-point phonons, permittivity and Born charges with their ground state (22 atoms, 40 k-points, further k-points of its own for the field's response): 28 s on 16 vCPUs (AMD EPYC).", "pydefect, finite-size charge corrections, 11 runs: 2 to 3 s each on 4 vCPUs (AMD EPYC), summing to 28 s.", "Our DFT code, r²SCAN single point, 4 runs (88 atoms, 1 k-point): from 50 s to 76 s (charged cell) on 4 vCPUs (Intel Xeon), summing to 4.4 min.", "Its runs, timed or not, include those on the perfect crystal, and any on an element, but not those behind its hull of competing phases."]}}